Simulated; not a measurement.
{"material": "Sc₅Sn₃ on AlGaSb₂(110)", "family": "metallic compounds on III–V and II–VI semiconductors", "design": {"semiconductor": "AlGaSb2", "face": "(110)", "contact": "Sc5Sn3"}, "name": "Sc₅Sn₃ on AlGaSb₂(110)", "semiconductor": "AlGaSb2", "semiconductor_face": "(110)", "contact": "Sc5Sn3", "contact_structure": "relaxed from COD 8104090", "contact_space_group": "P6_3/mcm", "spin": "none, so any magnetic order is left out", "terminating_element": null, "segregated_element": null, "method": "Periodic cells of alternating semiconductor and contact, each with two interfaces and its own orientation of the contact, which takes the strain. The learned potential PET-MAD chose each cell's endings and arrangement. Our DFT code then relaxed all but the semiconductor's middle in r²SCAN (PAW, 480 eV). A barrier joins r²SCAN's Fermi level to the bulk's HSE06 band edges through the electrostatic potential in that middle, with spin–orbit coupling in the valence edge. It and the interface energy are means of the cell's two interfaces. The interface energy is against the bulk semiconductor and the strained contact, whose strain energy is the learned potential's, at the chemical potentials given, which are in the middle of any range that is left free, and against the pure element for any added atoms. That with no reservoir has each cell at the potentials that favour it least, of those that the two crystals allow with the difference between the two mixed elements held as given. A relaxation has settled once its forces are under 0.12 eV/Å and the next step promises under 0.03 eV, or once they are under 0.35 eV/Å and two steps have gained under 0.03 eV.", "check_against_measurements": {"summary": "This method failed its comparison with measurements on such contacts. Against 47 published barriers of cleanly laid contacts on III–V crystals, nearly all pure metals and two on an antimony-covered face, it was 0.30 eV off (root mean square), and 0.19 eV too low on average. The difference between two contacts on one crystal was 0.22 eV off, which is worse than the 0.17 eV of predicting none, though the difference between two semiconductors under one metal did beat that. These compounds, the ordered alloys and interface energies are unchecked. So these values are this method's, and aren't known to be a real contact's.", "properties": {}}, "notes": ["every interface is clean and at 0 K; the search lets the outer 3 to 4 Å of each crystal mix, which for a reactive metal can take up most or all of the contact, as that may be only 11 Å thick", "the search is short and can miss the lowest arrangement, and the barriers have no image lowering or band bending", "the k-mesh is shifted to leave out the zone's centre, so states at a band's very edge aren't sampled; a negative barrier means that the Fermi level lies in the band, and its size is rough", "VASP supplied the band edges' small steps from the k-mesh to the true extrema, and the spin–orbit shift", "the two mixed elements' chemical potentials differ as the energies of formation of AlSb and GaSb do, or as nearly as the contact allows", "AlGaSb₂ is an ordered crystal, which stands for the alloy with equal parts", "a parent compound's calculated gap is 0.2 to 0.4 eV too narrow, so this crystal's is probably narrower than the real alloy's"], "caution": "Some of these results are doubtful; see the notes after them.", "electron_barrier_eV": 0.37, "hole_barrier_eV": 0.47, "hse06_band_gap_eV": 0.85, "interface_energy_J_per_m2": -0.22, "interface_energy_with_no_reservoir_J_per_m2": 0.6, "values_are": "means over the cells", "cells_without_a_result": 0, "barrier_standard_error_eV": 0.14, "barrier_standard_error_is": "from the 0.14 eV by which such a contact's cells usually scatter", "chemical_potentials_against_the_elements_eV": {"Al": -0.3, "Ga": -0.23, "Sb": -0.23, "Sc": -0.66, "Sn": -1.1}, "cells": [{"contact_face": "(10-10)", "contact_strains_percent": [3.5, 0.9], "area_angstrom2": 53.6, "formula": "Al12Ga13Sb26Sc28Sn12", "electron_barrier_eV": 0.37, "hole_barrier_eV": 0.47, "interface_energy_J_per_m2": -0.22, "rough_electron_barriers_at_the_semiconductors_upper_and_lower_faces_from_the_field_in_its_middle_eV": [0.43, 0.32], "k_mesh": [4, 4, 1], "largest_force_eV_per_angstrom": 0.109, "relaxation_settled": true, "thickest_mixed_layer_angstrom": 3.0, "contact_atoms": 40, "contact_atoms_over_3.6_angstrom_from_the_semiconductors": 26, "structure_from_the_learned_potential": {"lattice_angstrom": [[0.0, 6.152, 0.0], [-8.716, 0.0, 0.0], [-3.515, -1.76, 44.483]], "species": ["Sc", "Sc", "Sn", "Sn", "Sn", "Sn", "Sc", "Sc", "Sc", "Sc", "Ga", "Sb", "Sc", "Sc", "Ga", "Sb", "Al", "Sb", "Sb", "Al", "Sb", "Ga", "Ga", "Sb", "Sb", "Al", "Sb", "Al", "Ga", "Sb", "Ga", "Sb", "Sb", "Al", "Sb", "Al", "Ga", "Sb", "Ga", "Sb", "Sb", "Al", "Sb", "Al", "Ga", "Sb", "Ga", "Sb", "Sb", "Sb", "Al", "Al", "Ga", "Ga", "Sb", "Sb", "Sb", "Sc", "Sc", "Al", "Sb", "Sb", "Al", "Sb", "Ga", "Sc", "Sc", "Sc", "Sc", "Sn", "Sc", "Sn", "Sc", "Sc", "Sc", "Sc", "Sc", "Sn", "Sn", "Sn", "Sn", "Sc", "Sc", "Sc", "Sc", "Sn", "Sc", "Sn", "Sc", "Sc", "Sc"], "cartesian_positions_angstrom": [[-2.106, 4.827, -17.245], [-2.108, 1.752, -17.214], [-4.742, 0.185, -16.829], [-8.202, 3.306, -16.824], [-3.81, 3.302, -15.277], [-0.399, 0.206, -15.254], [-6.48, 1.755, -14.962], [-6.494, 4.796, -14.802], [-3.179, 0.237, -14.175], [-1.012, 3.317, -14.092], [-7.307, 3.107, -12.648], [-5.564, 0.304, -12.564], [-4.493, 3.304, -12.38], [-8.422, 0.195, -12.367], [-2.205, 4.987, -11.813], [-2.054, 1.725, -11.799], [-6.66, 3.134, -10.165], [-0.048, 4.79, -9.82], [-4.218, 4.549, -9.719], [-2.074, 3.022, -9.479], [-6.552, 1.657, -7.802], [-4.442, 0.044, -7.618], [-8.647, 0.029, -7.58], [-2.161, 1.4, -7.466], [-4.358, 4.62, -5.448], [-6.537, 3.076, -5.448], [0.0, 4.62, -5.448], [-2.179, 3.076, -5.448], [-4.358, 0.0, -3.269], [-6.537, 1.532, -3.269], [0.0, 0.0, -3.269], [-2.179, 1.532, -3.269], [-4.358, 4.62, -1.09], [-6.537, 3.076, -1.09], [0.0, 4.62, -1.09], [-2.179, 3.076, -1.09], [-4.358, 0.0, 1.09], [-6.537, 1.532, 1.09], [0.0, 0.0, 1.09], [-2.179, 1.532, 1.09], [-4.358, 4.62, 3.269], [-6.537, 3.076, 3.269], [0.0, 4.62, 3.269], [-2.179, 3.076, 3.269], [-4.358, 0.0, 5.448], [-6.537, 1.532, 5.448], [0.0, 0.0, 5.448], [-2.179, 1.532, 5.448], [-8.68, 4.516, 7.583], [-4.38, 4.65, 7.596], [-2.195, 3.066, 7.622], [-6.492, 2.996, 7.721], [-0.05, 6.068, 9.666], [-4.387, 0.138, 9.716], [-2.164, 1.643, 9.882], [-6.632, 1.581, 10.132], [-4.195, 4.037, 11.106], [-0.243, 1.378, 12.085], [-5.589, 0.026, 12.756], [-2.45, 4.886, 12.888], [-8.317, 4.492, 12.975], [-3.009, 1.493, 13.377], [-5.475, 3.285, 13.387], [-7.393, 1.47, 14.779], [-3.954, 4.735, 15.05], [-1.331, 3.091, 15.149], [-1.299, 6.09, 15.248], [-6.631, 4.615, 15.773], [-4.626, 1.538, 15.913], [-0.277, 4.575, 17.61], [-7.772, 1.526, 17.622], [-2.238, 1.544, 17.635], [-3.481, 4.602, 17.659], [-6.627, 4.599, 19.321], [-4.617, 1.533, 19.348], [-1.262, 6.141, 20.014], [-1.259, 3.067, 20.039], [-7.34, 1.523, 20.465], [-3.907, 4.604, 20.485], [-8.259, 4.608, 21.976], [-2.983, 1.528, 21.984], [-5.628, 3.065, 22.428], [-5.622, 6.143, 22.426], [-0.26, 1.523, 23.111], [-2.273, 4.604, 23.116], [-4.656, 4.61, 24.832], [-7.853, 4.602, 24.822], [-6.596, 1.522, 24.83], [-3.401, 1.523, 24.828], [-2.275, 4.591, 26.546], [-0.262, 1.535, 26.539]]}, "structure_relaxed_in_r2scan": {"lattice_angstrom": [[0.0, 6.152, 0.0], [-8.716, 0.0, 0.0], [-3.515, -1.754, 44.483]], "species": ["Sc", "Sc", "Sn", "Sn", "Sn", "Sn", "Sc", "Sc", "Sc", "Sc", "Ga", "Sb", "Sc", "Sc", "Ga", "Sb", "Al", "Sb", "Sb", "Al", "Sb", "Ga", "Ga", "Sb", "Sb", "Al", "Sb", "Al", "Ga", "Sb", "Ga", "Sb", "Sb", "Al", "Sb", "Al", "Ga", "Sb", "Ga", "Sb", "Sb", "Al", "Sb", "Al", "Ga", "Sb", "Ga", "Sb", "Sb", "Sb", "Al", "Al", "Ga", "Ga", "Sb", "Sb", "Sb", "Sc", "Sc", "Al", "Sb", "Sb", "Al", "Sb", "Ga", "Sc", "Sc", "Sc", "Sc", "Sn", "Sc", "Sn", "Sc", "Sc", "Sc", "Sc", "Sc", "Sn", "Sn", "Sn", "Sn", "Sc", "Sc", "Sc", "Sc", "Sn", "Sc", "Sn", "Sc", "Sc", "Sc"], "cartesian_positions_angstrom": [[-2.104, 4.819, -17.257], [-2.108, 1.742, -17.223], [-4.734, 0.162, -16.816], [-8.208, 3.305, -16.8], [-3.8, 3.297, -15.296], [-0.403, 0.199, -15.267], [-6.457, 1.733, -14.944], [-6.485, 4.779, -14.773], [-3.145, 0.252, -14.216], [-1.034, 3.306, -14.128], [-7.352, 3.148, -12.716], [-5.505, 0.25, -12.569], [-4.549, 3.214, -12.451], [-8.368, 0.205, -12.434], [-2.267, 5.016, -11.734], [-2.037, 1.757, -11.824], [-6.661, 3.133, -10.186], [-0.055, 4.784, -9.823], [-4.241, 4.513, -9.696], [-2.084, 3.011, -9.487], [-6.554, 1.667, -7.797], [-4.438, 0.047, -7.616], [-8.644, 0.022, -7.582], [-2.154, 1.398, -7.462], [-4.358, 4.62, -5.448], [-6.537, 3.076, -5.448], [0.0, 4.62, -5.448], [-2.179, 3.076, -5.448], [-4.358, 0.0, -3.269], [-6.537, 1.532, -3.269], [0.0, 0.0, -3.269], [-2.179, 1.532, -3.269], [-4.358, 4.62, -1.09], [-6.537, 3.076, -1.09], [0.0, 4.62, -1.09], [-2.179, 3.076, -1.09], [-4.358, 0.0, 1.09], [-6.537, 1.532, 1.09], [0.0, 0.0, 1.09], [-2.179, 1.532, 1.09], [-4.358, 4.62, 3.269], [-6.537, 3.076, 3.269], [0.0, 4.62, 3.269], [-2.179, 3.076, 3.269], [-4.358, 0.0, 5.448], [-6.537, 1.532, 5.448], [0.0, 0.0, 5.448], [-2.179, 1.532, 5.448], [-8.682, 4.563, 7.603], [-4.379, 4.65, 7.591], [-2.175, 3.081, 7.616], [-6.516, 3.005, 7.727], [-0.075, 5.945, 9.843], [-4.384, 0.175, 9.692], [-2.159, 1.683, 9.87], [-6.648, 1.596, 10.111], [-4.195, 4.066, 11.097], [-0.251, 1.375, 12.103], [-5.64, 0.037, 12.758], [-2.472, 4.876, 12.902], [-8.334, 4.545, 13.005], [-2.992, 1.474, 13.356], [-5.453, 3.266, 13.394], [-7.406, 1.514, 14.777], [-3.952, 4.698, 15.057], [-1.323, 3.096, 15.137], [-1.263, 6.1, 15.254], [-6.631, 4.634, 15.787], [-4.618, 1.548, 15.898], [-0.299, 4.566, 17.616], [-7.771, 1.522, 17.616], [-2.22, 1.543, 17.629], [-3.472, 4.594, 17.658], [-6.621, 4.593, 19.316], [-4.624, 1.523, 19.334], [-1.254, 6.134, 20.006], [-1.261, 3.062, 20.045], [-7.352, 1.527, 20.471], [-3.895, 4.6, 20.491], [-8.243, 4.606, 21.964], [-2.997, 1.517, 21.972], [-5.624, 3.061, 22.424], [-5.622, 6.14, 22.414], [-0.265, 1.523, 23.114], [-2.258, 4.603, 23.121], [-4.675, 4.61, 24.831], [-7.861, 4.597, 24.82], [-6.57, 1.516, 24.826], [-3.39, 1.525, 24.83], [-2.269, 4.59, 26.548], [-0.259, 1.531, 26.54]]}}], "notes_on_the_results": {"notes": ["in its cell the two crystals have mixed, so the interface isn't abrupt: the barrier there is that of the mixed layer found, and not of the contact's own crystal and face, and the interface energy includes the heat of that reaction, as far as this thin cell and short search let it go", "the search could add or remove atoms at the chemical potentials given, as if from a reservoir, and the interface energy includes what that gained; had the two crystals been their only source, with pure elements left over or the alloy's proportions shifted, the same cells would give 0.60 J/m², or less if those elements reacted in turn"]}, "run_times": ["structure search with the learned potential PET-MAD (91 atoms): 879 s on 16 vCPUs (AMD EPYC).", "r²SCAN relaxation in our DFT code (91 atoms): 93 s on 16 vCPUs (AMD EPYC).", "r²SCAN single point in our DFT code (91 atoms): 314 s on 16 vCPUs (AMD EPYC)."]}